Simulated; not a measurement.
{"formula": "YPSe2S2", "space_group": "P-1", "property": "Seebeck coefficient against doping and temperature", "of": {"carriers": "holes"}, "method": {"name": "Boltzmann equation at a constant relaxation time, on HSE06's bands with spin–orbit coupling, as our own script fitted them to its levels and r²SCAN's", "program": "The DFT code and BoltzTraP2 26.3.1", "known_error": "In our only tests with gaps over 1 eV in r²SCAN, on three oxides and TiCoSb, whose gaps reach 2.2 eV, it fell short of all 14 measured coefficients, typically by a third."}, "notes": ["BoltzTraP2 interpolated the bands from 480 k-points that symmetry leaves distinct, and misses further points near the edges by about 1 meV.", "Each mass is that of one parabolic band with as many holes and the same conductivity or Seebeck coefficient.", "The values without an axis are for grains of all orientations side by side. In so low a symmetry the axes are the conductivity's principal ones, which are found anew at each doping and temperature.", "While one sign of carrier conducts, the coefficient depends on how the relaxation time changes with energy, and not on its length. The second set of values has scattering in proportion to the density of states, which in doped crystals missed measurements by more, nearly always falling short, and sometimes had the wrong sign.", "The highest power factor is sought among the dopings of 10¹⁷ to 10²¹ per cm³ that give the coefficient the carriers' own sign, and leave the Fermi level within 0.5 eV of the gap.", "Doping only moves the Fermi level in the static crystal's bands, which is crude at 10²¹ per cm³. Phonon drag and polarons are left out, and whether the crystal can be so doped or so heated isn't calculated.", "The remaining notes are on the crystal's structure and ground state.", "The gap in r²SCAN+rVV10 is typically 20 to 30% too narrow, by our tests."], "caution": "The crystal's structure or ground state is in some doubt; see the notes after the results.", "structure": {"cell": {"a": 6.529, "b": 6.708, "c": 7.061, "alpha": 87.33, "beta": 88.65, "gamma": 82.36}, "sites": [["Y", "2i", 0.2104, 0.2001, 0.0619], ["P", "2i", 0.3, 0.7634, 0.7973], ["Se", "2i", 0.1113, 0.5172, 0.7576], ["Se", "2i", 0.4324, 0.26, 0.3892], ["S", "2i", 0.0848, 0.0139, 0.7453], ["S", "2i", 0.3862, 0.7753, 0.0767]], "relaxed_in": "r²SCAN+rVV10", "starting_structure": "a calculated one from the Open Quantum Materials Database"}, "values": {"net_doping_per_cm3": [1e+18, 1e+19, 1e+20, 1e+21], "seebeck_coefficient_microvolt_per_K": {"300 K": [625, 428, 237, 80], "600 K": [710, 512, 316, 129], "900 K": [748, 550, 352, 157]}, "seebeck_coefficient_with_scattering_by_density_of_states_microvolt_per_K": {"300 K": [557, 360, 178, 69], "600 K": [669, 471, 278, 112], "900 K": [722, 524, 327, 142]}, "seebeck_coefficient_by_axis_microvolt_per_K": {"best conducting": {"300 K": [640, 442, 251, 84], "600 K": [717, 519, 322, 130], "900 K": [748, 550, 352, 153]}, "second": {"300 K": [610, 412, 220, 61], "600 K": [689, 491, 294, 113], "900 K": [733, 535, 338, 160]}, "third": {"300 K": [613, 416, 228, 95], "600 K": [722, 524, 329, 146], "900 K": [766, 568, 370, 164]}}, "conductivity_over_relaxation_time_1e18_per_ohm_m_s": {"300 K": [0.014, 0.14, 1.4, 11], "600 K": [0.012, 0.12, 1.1, 10], "900 K": [0.01, 0.1, 1.0, 9.3]}, "conductivity_over_relaxation_time_by_axis_1e18_per_ohm_m_s": {"best conducting": {"300 K": [0.021, 0.21, 2.1, 19], "600 K": [0.019, 0.19, 1.9, 17], "900 K": [0.017, 0.17, 1.7, 16]}, "second": {"300 K": [0.014, 0.14, 1.3, 8.4], "600 K": [0.0096, 0.096, 0.93, 7.3], "900 K": [0.0078, 0.077, 0.76, 6.6]}, "third": {"300 K": [0.008, 0.079, 0.73, 5.8], "600 K": [0.0065, 0.065, 0.64, 6.0], "900 K": [0.0062, 0.062, 0.62, 5.9]}}, "fermi_level_below_the_valence_band_top_eV": {"300 K": [-0.12, -0.06, 0.0, 0.11], "600 K": [-0.31, -0.19, -0.07, 0.09], "900 K": [-0.51, -0.33, -0.15, 0.06]}, "conductivity_mass_in_electron_masses": {"300 K": [2.0, 2.0, 2.1, 2.6], "600 K": [2.4, 2.4, 2.5, 2.8], "900 K": [2.7, 2.7, 2.8, 3.0]}, "seebeck_mass_in_electron_masses": {"300 K": [2.8, 2.8, 2.8, 2.8], "600 K": [2.7, 2.7, 2.7, 2.5], "900 K": [2.4, 2.4, 2.4, 2.2]}, "highest_power_factor_over_relaxation_time_1e10_W_per_m_K2_s": {"300 K": 9.3, "600 K": 18, "900 K": 23}, "doping_at_that_power_factor_per_cm3": {"300 K": 3e+20, "600 K": 6e+20, "900 K": 8e+20}, "seebeck_coefficient_at_that_power_factor_microvolt_per_K": {"300 K": 150, "600 K": 171, "900 K": 179}, "gap_of_these_bands_eV": 2.27}, "ground_state": {"method": "r²SCAN+rVV10", "program": "dft", "energy_above_hull_meV_per_atom": 13, "magnetic_order": "none"}, "notes_on_the_results": {"notes": ["The bands are r²SCAN's, corrected by a fit to HSE06's own levels at 40 k-points. Near the edges the fit misses a point that is left out of it by about 2 meV, on average.", "The bands have a gap of 2.27 eV, against a gap of 1.73 eV in r²SCAN with spin–orbit coupling.", "Within 0.3 eV of their top, the valence bands have maxima at a point near k = (0.47, 0, −0.22) (2 valleys) and at the zone-boundary point k = (0.5, 0, 0) (one valley, 0.19 eV lower). Here k is in the reciprocal axes of the conventional cell. Valleys with a barrier of under 15 meV between them count as one.", "The remaining notes are on the crystal's structure and ground state.", "Another structure of this formula, one from OQMD in space group P-1 too but with its atoms arranged differently, lies 8 meV per atom below the crystal."]}, "run_times": {"this_property": ["r²SCAN single point (12 atoms, 36 k-points): 7 s on 4 vCPUs (AMD EPYC).", "r²SCAN single point (12 atoms, 144 k-points): 14 s on 16 vCPUs (AMD EPYC).", "r²SCAN single point with band energies, 3 runs (12 atoms, 36 k-points): from 8 s (bands at 45 k-points) to 10 s (bands at 132 k-points) on 16 vCPUs (AMD EPYC), summing to 27 s.", "r²SCAN+SOC single point with band energies, 8 runs (12 atoms, 36 k-points): from 16 s (bands at 10 k-points) to 61 s (bands at 96 k-points) on 16 vCPUs (Intel Xeon), summing to 5.5 min.", "Gaussian-process model of a hybrid's correction to the bands, 3 runs: 2 s each on 4 vCPUs (AMD EPYC), summing to 6 s.", "HSE06+SOC single point with band energies, 2 runs (12 atoms, 16 k-points, light settings): 2.6 min (bands at 12 k-points) and 3.5 min (bands at 18 k-points) on 16 vCPUs (Intel Xeon).", "BoltzTraP2, band interpolation and Boltzmann transport (12 atoms, 10 bands, 480 irreducible k-points): 7 s on 4 vCPUs (AMD EPYC).", "BoltzTraP2, band interpolation and search for valleys (12 atoms, 10 bands, 480 irreducible k-points): 4 s on 4 vCPUs (AMD EPYC).", "Together these used 3.3 vCPU-hours."]}}